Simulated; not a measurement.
{"formula": "Y5Ir3", "space_group": "P4/ncc", "property": "core-level shift in X-ray photoemission", "of": {"line": "Y 3d", "reference": "yttrium, in space group 194"}, "method": {"name": "r²SCAN without spin–orbit coupling, with a core electron lifted to the Fermi level on one atom in a supercell of 64 atoms, and the valence electrons relaxed (ΔSCF). Our own script subtracts the reference crystal's result", "program": "VASP 6.6.1", "known_error": "In our tests on 43 lines of metals it missed the measured shifts by 0.3 eV on average, and Pd's and Pt's in intermetallics were about 0.6 too high."}, "notes": ["The sites of Y are numbered as the structure lists them, and a value without a site is the mean over its atoms.", "A positive shift is a higher binding energy than the reference's. The initial-state part is from the level's depth in the ground state, and the screening part is positive where the hole is screened less well than in the reference. Satellites, vibrations and surfaces are left out.", "The level's depth is from the crystal's own cell, and the screening part from two runs of the supercell with the same settings, with the hole and without. There the hole's atom is a species of its own, and the others may have softer PAW files.", "The reference was calculated at its measured structure."], "caution": "The crystal's structure or ground state is in some doubt; see the notes after the results.", "values": {"binding_energy_from_the_fermi_level_eV": 155.9, "binding_energy_shift_eV": 0.1, "initial_state_part_eV": -0.25, "screening_part_eV": 0.35, "binding_energy_from_the_fermi_level_by_site_eV": {"Y1": 155.47, "Y2": 156.0}, "binding_energy_shift_by_site_eV": {"Y1": -0.33, "Y2": 0.2}, "initial_state_part_by_site_eV": {"Y1": -0.65, "Y2": -0.15}, "screening_part_by_site_eV": {"Y1": 0.31, "Y2": 0.36}, "counted_from": "the Fermi level", "reference_counted_from": "the Fermi level"}, "structure": {"origin_choice": 2, "cell": {"a": 10.877, "c": 6.393}, "sites": [["Y", "4b", 0.75, 0.25, 0], ["Y", "16g", 0.0421, 0.1613, 0.1141], ["Ir", "4c", 0.25, 0.25, 0.3665], ["Ir", "8f", 0.0968, 0.9032, 0.25]], "relaxed_in": "r²SCAN", "starting_structure": "a calculated one from the Materials Project"}, "ground_state": {"method": "r²SCAN", "program": "our DFT code", "energy_above_hull_meV_per_atom": 0, "magnetic_order": "none"}, "notes_on_the_results": {"notes": ["The remaining notes are on the crystal's structure and ground state.", "Learned potentials relaxed some other structures of this formula and put them higher, and DFT didn't calculate them, so one may still be lower."]}, "run_times": {"this_property": ["VASP, r²SCAN ground state with its core levels, 2 runs: 54 s (2 atoms, 3,888 k-points) and 20 min (32 atoms, 128 k-points) on 16 vCPUs.", "VASP, r²SCAN ΔSCF core-level binding energy from a ground state and a core-hole run, 3 runs (3×3×3 k-mesh): from 9.4 min (36 atoms) to 69 min (64 atoms) on 16 vCPUs, summing to 1.8 h.", "Together these used 34 vCPU-hours.", "Its runs, timed or not, include those on its reference."]}}